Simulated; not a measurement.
{"formula": "MnCrAsO6", "space_group": "P4_2nm", "property": "piezoelectric response", "method": {"name": "r²SCAN+U (U = 1.7 eV on Mn and 1 eV on Cr), from the Berry phases and stresses of strained cells, the Born charges and the vibrations at Γ, at 0 K, with those charges from Berry phases, and with the electronic permittivity in HSE06, in its magnetic order", "program": "dft", "known_error": "In our tests of r²SCAN on three crystals like wurtzite, d₃₃ was 2 to 20% from the measured one, and a soft crystal's coefficients, or those whose electrons' and atoms' parts largely cancel, can be much further off; none of those tests was on a magnet."}, "notes": ["Perturbation theory here doesn't take r²SCAN with spin, so the electronic permittivity, on which k² and g rest in part, is HSE06's. In our tests HSE06's electronic permittivity was 5% below the measured one in MnO, and 7 to 25% below PBEsol+U's in four oxides.", "The coefficients are the independent ones of one domain, in Voigt's notation, with x along a and y in the plane of a and b. e is for a held strain, and d for a free crystal. Both change sign in the inverted crystal.", "The remaining notes are on the crystal's structure and ground state.", "In our tests on oxides, the gap in r²SCAN with a U missed measured ones by 0.5 eV on average, and was about as often too wide as too narrow.", "r²SCAN+U can choose the wrong magnetic order, or give one to a crystal that really has none."], "structure": {"cell": {"a": 4.422, "c": 8.652}, "sites": [["Mn", "2a", 0, 0, 0], ["Cr", "2a", 0, 0, 0.3294], ["As", "2a", 0, 0, 0.6639], ["O", "4c", 0.1861, 0.1861, 0.8267], ["O", "4c", 0.1942, 0.1942, 0.5061], ["O", "4c", 0.2041, 0.2041, 0.1601]], "relaxed_in": "r²SCAN+U (U = 1.7 eV on Mn and 1 eV on Cr)", "starting_structure": "a calculated one from the Alexandria database"}, "values": {"largest_longitudinal_e_C_per_m2": 0.16, "largest_longitudinal_d_pC_per_N": 0.5, "largest_shear_d_pC_per_N": 1.0, "size_of_hydrostatic_d_pC_per_N": 0.4, "largest_longitudinal_g_mV_m_per_N": 4.1, "largest_thickness_coupling_k2_percent": 0.1, "largest_shear_thickness_coupling_k2_percent": 0.1, "largest_clamped_film_e31f_C_per_m2": 0.2, "largest_harvesting_figure_GPa": 0.33, "e_C_per_m2": {"e15": 0.16, "e31": 0.16, "e33": -0.11}, "d_pC_per_N": {"d15": 1.0, "d31": 0.4, "d33": -0.5}, "elastic_constants_GPa": {"C11": 315, "C12": 222, "C13": 153, "C33": 513, "C44": 151, "C66": 249}}, "ground_state": {"method": "r²SCAN+U", "program": "dft", "energy_above_hull_meV_per_atom": 1, "magnetic_order": "ferrimagnetic"}, "notes_on_the_results": {"notes": ["The longitudinal e is largest in size along any direction 59° from c, at +0.16 C/m². Of that, +0.07 comes from the electrons with the atoms held, and +0.09 from the atoms' shifts, to which the vibration at 538 cm⁻¹ (69% O, 15% Mn and 12% Cr, by kinetic energy) gives +0.09.", "A plate's most nearly longitudinal thickness vibration has a coupling k² of up to 0.1%, with the plate's normal along (x, y, z) = (0.90, 0.00, 0.43). Along it, the static permittivity with the cell held is 14.8, and the stiffness against stretching is 365 GPa. A shear thickness vibration's k² is up to 0.1%, with the normal along (x, y, z) = (0.54, 0.00, 0.84). Its motion is along (x, y, z) = (0.89, 0.00, −0.45), with an e of 0.14 C/m² in size and a stiffness at zero field of 130 GPa. The static permittivity along that normal is 13.8.", "In a film that its substrate holds in the plane, the transverse coefficient e₃₁,f, which is the charge on its faces for a stretch in the plane, is up to 0.20 C/m² in size, with the film's normal along (x, y, z) = (0.89, 0.00, 0.46). With that normal, e₃₁,f is −0.20 C/m² for a stretch along (x, y, z) = (−0.46, 0.00, 0.89), against −0.01 for one across that. Of the −0.20, −0.13 comes from the electrons with the atoms held, and −0.07 from the atoms' shifts, to which the vibration at 349 cm⁻¹ (54% O and 35% Mn, by kinetic energy) gives −0.08. The harvesting figure e₃₁,f²/ε is up to 0.33 GPa, with the normal along c, where the film's relative permittivity is 13.3.", "In size, the largest longitudinal d is 0.5 pC/N, along any direction 60° from c. The largest voltage coefficient g of a plate with electrodes on its faces, which is d over the free crystal's permittivity, both along its normal, is 4.1 mV m/N, along c. The largest shear coefficient of any cut is 1.0 pC/N in size, with the field along any direction normal to c, and the shear in a plane that contains the field. The hydrostatic coefficient, which is the polarisation that an equal pressure on all sides gives, is 0.4 pC/N in size. For a field along the polar axis, in whichever sense gives the larger result, the least of the three principal strain coefficients is −0.4 pC/N. That is no further from zero than its error of 0.8 pC/N, so its sign isn't settled.", "For comparison, the crystal was relaxed again and calculated wholly in PBEsol, with a U of 2.8 eV on Cr and 3.9 eV on Mn. Its volume there is 0.3% larger. Its gap on the k-mesh is then 0.42 eV. That gives a largest longitudinal e of 0.17 C/m² and d of 0.6 pC/N. That relaxation, and any run in PBEsol with phonons or Berry phases, count in this record's times, but not in its values."]}, "run_times": {"this_property": ["r²SCAN+U finite-difference Γ-point phonons with their ground state (18 atoms, 128 k-points, spin-polarised): 3.5 min on 16 vCPUs (AMD EPYC).", "r²SCAN+U single point with Berry-phase polarisation, 26 runs (18 atoms, spin-polarised): from 18 s to 90 s (both of those: 405 k-points) on 16 vCPUs (AMD EPYC), summing to 18 min.", "r²SCAN+U single point with Berry-phase polarisation (18 atoms, 256 k-points, spin-polarised): 48 s on 4 vCPUs (AMD EPYC).", "HSE06 single point (18 atoms, 75 k-points, spin-polarised): 52 s on 16 vCPUs (AMD EPYC).", "HSE06 DFPT permittivity and Born charges with their ground state (18 atoms, 75 k-points, further k-points of its own for the field's response, spin-polarised): 3.4 min on 32 vCPUs (AMD EPYC).", "PBEsol+U single point, 14 runs (18 atoms, spin-polarised): from 10 s (36 k-points, light settings) to 38 s (216 k-points) on 4 vCPUs (AMD EPYC), summing to 4.3 min.", "PBEsol+U search for the lowest filling of the orbitals, 2 runs (18 atoms, 18 k-points, spin-polarised, light settings): 10 to 11 s each on 4 vCPUs (AMD EPYC).", "PBEsol+U relaxation (18 atoms, 100 k-points, spin-polarised, 6 steps): 15 s on 16 vCPUs (AMD EPYC).", "PBEsol+U single point with band energies (18 atoms, 216 k-points, bands at 92 k-points, spin-polarised): 20 s on 16 vCPUs (AMD EPYC).", "PBEsol+U single point with band energies, 2 runs (18 atoms, 216 k-points, spin-polarised): 34 s (bands at 11 k-points) and 37 s (bands at 12 k-points) on 4 vCPUs (AMD EPYC).", "PBEsol+U DFPT Γ-point phonons, permittivity and Born charges with their ground state (18 atoms, 128 k-points, 432-point k-mesh for the density and further k-points of its own for the field's response, spin-polarised): 2.6 min on 16 vCPUs (AMD EPYC).", "PBEsol+U single point with Berry-phase polarisation, 5 runs (18 atoms, 600 k-points, spin-polarised): 25 to 55 s each on 16 vCPUs (AMD EPYC), summing to 3.4 min.", "Together these used 9.9 vCPU-hours."]}}